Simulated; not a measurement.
{"formula": "Na2CaZrSi2O7F2", "space_group": "P2_1/c", "property": "point defect", "of": {"defect": "Na vacancy", "site": ["Na", "4e", 0.1139, 0.0743, 0.1182]}, "method": {"name": "r²SCAN supercell at one k-point, searched from several starting structures in PBEsol, corrected for its size, and set against HSE06's band edges", "program": "VASP 6.6.1, with our DFT code for the band edges and the permittivity, and pydefect 0.10.1 for the correction", "known_error": "This sort of defect wasn't checked systematically, but donors' levels deeper than 0.1 eV were 0.4 eV from measured ones on average, and anion vacancies' 0.6 eV, and localised holes were up to 0.8 eV too deep; formation energies were 0.5 eV off for Schottky and Frenkel pairs, nearly all in halides, and a like calculation of neutral oxygen vacancies was 0.8 eV off."}, "notes": ["Charges from +1 to −1 were calculated, in a supercell of 120 atoms whose images lie 12.4 Å apart. There, at one mean-value k-point, away from Γ, VASP relaxed nine defect structures with PBEsol, and then, with r²SCAN, the best at each charge that the defect held. A relaxation stops, often at its first step in the second functional, once it is predicted to gain under 4 meV more in the first or 8 meV in the second, and that gain is counted. One that runs out of steps may have up to 50 meV left. The size correction (after Kumagai and Oba) uses a static permittivity of 7.4 to 13.1 by axis. Of two sites it is on the one that is lowest at a charge of −1, by 0.02 eV in PBEsol. Its other charges were started only there, and on another site its levels may differ.", "The remaining notes are on the crystal's structure and ground state.", "The gap in r²SCAN is typically 20 to 30% too narrow, by our tests."], "caution": "Some of these results are doubtful; see the notes after them.", "values": {"host_band_gap_eV": 6.73, "stable_charges": [0, -1], "further_charges_may_be_stable": true, "transition_levels": [{"charges": "0/-1", "above_valence_band_eV": 2.01, "below_conduction_band_eV": 4.72, "kind": "hole localised at the defect"}], "formation_energy_with_fermi_level_at_valence_band_top_eV": {"0": 2.13, "-1": 4.14}, "formation_energy_with_fermi_level_in_mid_gap_eV": 0.78, "growth_for_these_energies": {"favours_the_defect": "most", "chemical_potentials_from_elements_at_0_K_eV": {"Na": -2.68}, "in_equilibrium_with": ["O₂ gas at 1000 K and 1 bar", "solid CaF₂ from the Materials Project", "solid ZrSiO₄ from the Materials Project", "solid Na₂ZrSi₄O₁₁ from the Materials Project"]}, "opposite_growth": {"chemical_potentials_from_elements_at_0_K_eV": {"Na": -0.71}, "in_equilibrium_with": ["solid Na₂ZrSi₂O₇ from the Materials Project", "solid NaF from the Materials Project", "solid ZrO₂ from the Materials Project", "solid ZrSi from the Materials Project", "solid Ca₄Si₂O₇F₂ from the Materials Project"], "adds_to_formation_energy_eV": 1.97}, "unpaired_electrons": {"0": 1, "-1": 0}, "capture_of_a_carrier": {"charge_before": 0, "captures": "electron", "zero_phonon_line_eV": 4.72, "relaxation_energy_eV": 1.51, "mean_phonon_energy_meV": 79, "huang_rhys_factor": 19.2, "classical_barrier_to_nonradiative_capture_eV": 1.71, "emission_peak_if_radiative_eV": 3.21, "emission_width_at_300_K_eV": 0.85}}, "structure": {"cell": {"a": 7.276, "b": 10.495, "c": 10.018, "beta": 89.93}, "sites": [["Na", "4e", 0.1139, 0.0743, 0.1182], ["Na", "4e", 0.3721, 0.5648, 0.3781], ["Ca", "4e", 0.1278, 0.7017, 0.1076], ["Zr", "4e", 0.3735, 0.197, 0.3892], ["Si", "4e", 0.097, 0.1193, 0.6697], ["Si", "4e", 0.3457, 0.6203, 0.8345], ["O", "4e", 0.1253, 0.6507, 0.8382], ["O", "4e", 0.1343, 0.5194, 0.226], ["O", "4e", 0.1625, 0.143, 0.5156], ["O", "4e", 0.1666, 0.2363, 0.7648], ["O", "4e", 0.381, 0.0245, 0.2861], ["O", "4e", 0.4126, 0.6464, 0.9859], ["O", "4e", 0.4221, 0.7285, 0.7333], ["F", "4e", 0.1331, 0.611, 0.5168], ["F", "4e", 0.3742, 0.1267, 0.9879]], "relaxed_in": "r²SCAN", "starting_structure": "a measured one from the Crystallography Open Database"}, "ground_state": {"method": "r²SCAN", "program": "our DFT code", "energy_above_hull_meV_per_atom": 0, "magnetic_order": "none"}, "notes_on_the_results": {"notes": ["Aligned by the mean electrostatic potential, HSE06's valence-band top lies 0.81 eV below r²SCAN's, and its conduction-band bottom 0.40 eV above r²SCAN's, whose gap is 5.53 eV with the supercell's settings. Unless it is said below, a deep level stays put while those edges move, so its depth changes by that edge's shift.", "At the level (0/−1) the hole is localised on a single O (one with 1 Ca, 1 Na and 1 Si neighbours). Its energy is taken from the orbital that it empties, in the distorted cell with that orbital filled, since r²SCAN would spread it out, and moves with the valence-band top from r²SCAN to HSE06. It isn't known whether the defect can turn positive, since no starting structure put a second hole into the first one's distortion.", "At a charge of −1, its 3 nearest F (at first 2.20 to 2.36 Å away) move by 0.2 to 0.4 Å outwards, and its 3 nearest O (at first 2.46 to 2.62 Å away) move about 0.15 Å outwards. At a charge of 0 the defect has the localised hole. 86% of its orbital is on one O, with 7% on another O nearby. The first O's bond to Si, of 1.57 Å, lengthens by 0.09 Å, its bond to Ca, of 2.22 Å, lengthens by 0.20 Å, and its bond to Na, of 2.28 Å, lengthens by 0.13 Å.", "At a charge of 0 the defect can capture an electron from the conduction-band bottom, which frees 4.72 eV. The atoms then move, by 2.7 amu^½ Å in mass-weighted distance, and give 1.51 eV to phonons, so the emission peaks at 3.21 eV. Of that relaxation, 0.46 eV is the correction for the cell's size, mostly for the ions' polarisation beyond it. The motion and its forces are only those within the cell. By the forces that set off that motion, the phonons' mean energy is 79 meV, and so the Huang–Rhys factor is 19. That makes the band 0.81 eV wide at half its height in the cold, and 0.85 eV at 300 K. The two states' parabolas cross 1.7 eV up, which is the classical barrier to capture without light. Any error in HSE06's gap passes into these energies. Stiff modes rule the phonons' mean energy, so the Huang–Rhys factor is a lower bound. The electron is taken from its band's edge, though by this method it first traps itself in this crystal, by 1.04 eV, which would lower the zero-phonon line by as much. In our tests in GaN, this method's emission peaks were 0.15 to 0.9 eV too low.", "By this method a hole also traps itself in the perfect crystal, by 1.36 eV, so no more than the rest of its depth binds it to the defect.", "With the Fermi level at the valence-band top, the formation energy is 4.08 eV at a charge of +1. By these runs that charge is never stable, and in a larger cell the defect may not keep it.", "F₂ and O₂ are taken as no richer than at 1000 K and 1 bar, and all else is at 0 K. With the Fermi level less than 2.59 eV below the conduction-band bottom its energy is below zero, so it would form until it had pushed the Fermi level back.", "HSE06 often makes so wide a gap too narrow, by a few tenths of an eV or, in the widest, by over 2 eV, so levels may lie further from one edge or both than is given, and one just inside the true gap may be missed. The edges' error also passes into the formation energies of charged states, and of those with a shallow or localised carrier."]}, "run_times": {"this_property": ["Our DFT code, r²SCAN single point (60 atoms, 16 k-points): 8 s on 16 vCPUs (AMD EPYC).", "Our DFT code, HSE06 single point with band energies (60 atoms, 12 k-points, bands at 3 k-points): 5.2 min on 32 vCPUs (Intel Xeon).", "Our DFT code, r²SCAN single point with band energies (60 atoms, 36 k-points, bands at 4 k-points): 39 s on 16 vCPUs (Intel Xeon).", "Our DFT code, r²SCAN DFPT Γ-point phonons, permittivity and Born charges with their ground state (60 atoms, 16 k-points, further k-points of its own for the field's response): 7.2 min on 16 vCPUs (Intel Xeon).", "pydefect, finite-size charge corrections, 15 runs: 2 to 3 s each on 4 vCPUs, summing to 35 s.", "Its runs, timed or not, include those on the perfect crystal, and any on an element, but not those behind its hull of competing phases."]}}